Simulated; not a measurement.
{"formula": "Ti2NiB2", "space_group": "P4/mbm", "property": "plasma frequency and Fermi velocity", "method": {"name": "r²SCAN", "program": "The DFT code and BoltzTraP2 26.3.1", "known_error": "In our tests on 28 metals, its plasma frequencies missed the measured ones by 13% in the median and were mostly too high, most of all in the magnets Fe and FeSn, at 1.7 and 2.6 times the measured."}, "notes": ["BoltzTraP2 interpolated the bands from 195 irreducible k-points. The sums over the Fermi surface are at 300 K, without spin–orbit coupling. The plasma frequency is Drude's, unscreened. All electrons are taken to have one mean free path λ, which isn't calculated. Correlations that make electrons heavier are left out."], "caution": "The crystal's structure or ground state is in some doubt; see the notes after the results.", "values": {"plasma_frequency_eV": 2.66, "rms_fermi_velocity_1e5_m_per_s": 2.25, "resistivity_times_mean_free_path_1e-16_ohm_m2": 17.1, "lowest_plasma_frequency_eV": 2.34, "highest_plasma_frequency_eV": 3.21, "resistivity_times_mean_free_path_along_best_axis_1e-16_ohm_m2": 12.9, "resistivity_times_mean_free_path_along_worst_axis_1e-16_ohm_m2": 20.4}, "structure": {"cell": {"a": 5.503, "c": 3.416}, "sites": [["Ti", "4g", 0.1757, 0.6757, 0], ["Ni", "2b", 0, 0, 0.5], ["B", "4h", 0.3824, 0.8824, 0.5]], "relaxed_in": "r²SCAN", "starting_structure": "a calculated one from the Alexandria database"}, "ground_state": {"method": "r²SCAN", "program": "dft", "energy_above_hull_meV_per_atom": 58, "magnetic_order": "none"}, "notes_on_the_results": {"notes": ["The plasma frequency is 2.34 eV in the ab plane and 3.21 along c, with a root mean square of 2.66. On their own k-mesh, these sums have 0.55 states per eV and atom at the Fermi level.", "The resistivity times λ is 20.4 × 10⁻¹⁶ Ω m² in the ab plane and 12.9 along c, with a harmonic mean of 17.1.", "The remaining notes are on the crystal's structure and ground state.", "Another structure of this formula, one from Alexandria in space group Cmmm, lies 33 meV per atom below the crystal."]}, "run_times": {"this_property": ["r²SCAN single point with band energies (10 atoms, 400 k-points, bands at 80 k-points): 14 s on 4 vCPUs (AMD EPYC).", "r²SCAN single point with band energies, 2 runs (10 atoms, 400 k-points): 8 s (bands at 195 k-points) and 21 s (bands at 320 k-points) on 16 vCPUs (AMD EPYC).", "BoltzTraP2, band interpolation and Boltzmann transport, 2 runs (10 atoms, 6 bands): 3 s (80 irreducible k-points) and 3 s (195 irreducible k-points) on 4 vCPUs (Intel Xeon).", "Together these used 9.1 vCPU-minutes."]}}